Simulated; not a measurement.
{"formula": "Ni2Rh4IrPt2", "space_group": "C2/m", "property": "electric field gradients and quadrupole couplings", "method": {"name": "r²SCAN", "program": "our DFT code", "known_error": "These runs use our DFT code's usual PAW data, as the ground state did."}, "notes": ["The gradients are for atoms at rest. Vzz is the tensor's principal value of largest size. A coupling is the size of eQVzz/h, for the isotope's tabulated quadrupole moment Q (Stone, IAEA, INDC(NDS)-0833, 2021). A site's number counts its element's sites in the structure's order.", "Spin–orbit coupling is left out, which can move the gradients at and beside Ir and Pt. In our tests it moved some heavy elements' by next to nothing, and Bi's in Bi₂Se₃ by over half.", "We haven't compared a gradient at Pt with measurement, so the known error doesn't cover it.", "The gradients are those of the magnetic state, whose order, uneven filling of the orbitals or slight distortion can give a site a gradient or an asymmetry that the structure's symmetry forbids. Where it makes a site's atoms differ, the largest is given. An NQR line leaves out the hyperfine field of that order, which would split it.", "The remaining notes are on the crystal's structure and ground state.", "r²SCAN can give a metal moments that are too large, or that the real one lacks, and can choose the wrong order."], "caution": "Some of these results are doubtful; see the notes after them.", "structure": {"cell": {"a": 11.449, "b": 3.786, "c": 5.947, "beta": 108.21}, "sites": [["Ni", "4i", 0.1078, 0, 0.6628], ["Rh", "4i", 0.2217, 0, 0.3425], ["Rh", "4i", 0.4443, 0, 0.6596], ["Ir", "2a", 0, 0, 0], ["Pt", "4i", 0.3344, 0, 0.0037]], "relaxed_in": "r²SCAN", "starting_structure": "a calculated one from the Alexandria database"}, "values": {"sites": {"Ni": {"Vzz_1e21_V_per_m2": 0.94, "asymmetry": 0.08, "isotope": "61Ni", "quadrupole_coupling_size_MHz": 3.67, "highest_NQR_line_MHz": 1.83}, "Rh1": {"Vzz_1e21_V_per_m2": -1.86, "asymmetry": 0.25}, "Rh2": {"Vzz_1e21_V_per_m2": -1.18, "asymmetry": 0.07}, "Ir": {"Vzz_1e21_V_per_m2": -5.37, "asymmetry": 0.82, "Vzz_axis": "at 29° to its shortest bond (to Ni)", "isotope": "191Ir", "quadrupole_coupling_size_MHz": 106, "highest_NQR_line_MHz": 58.6}, "Pt": {"Vzz_1e21_V_per_m2": 3.08, "asymmetry": 0.01}}}, "ground_state": {"method": "r²SCAN", "program": "our DFT code", "energy_above_hull_meV_per_atom": 69, "magnetic_order": "ferromagnetic", "kind_of_order_is_decided_in_this_method": false}, "notes_on_the_results": {"notes": ["By Löwdin's projections in our DFT code, Ir's d orbitals hold 7.90 electrons, and dxy + dx²−y² − (dxz + dyz)/2 − dz² is −0.10, with z along the axis of Vzz. These counts move charge from anions to cations, so they compare only between sites with like neighbours, and to about 0.03 electron. A positive imbalance makes Vzz more positive, but uneven p orbitals, which aren't counted, often outweigh it.", "The gradient at Pt is what is left of large parts that cancel.", "The gradient at Ir is less sure than the known error says.", "The gradient at Ni is less sure than the known error says. In our repeats of gradients over 0.3 × 10²¹ V/m² that passed our other checks, our DFT code's and VASP's sizes differed by over a quarter at 17 of 48 sites of Ni, against 4% of the sites of most other elements.", "At Ni, Rh1, Rh2 and Pt, a coarser mesh of k-points may change the gradient by up to a quarter, or by 0.04 × 10²¹ V/m² where it is small.", "Where the asymmetry is near 1, Vzz's sign and axis say little.", "The remaining notes are on the crystal's structure and ground state.", "The magnetic order is undecided, since the lowest states are too close to rank with confidence."]}, "run_times": {"this_property": ["Our DFT code, r²SCAN single point with electric field gradients (9 atoms, 3,402 k-points, spin-polarised): 4.2 min on 16 vCPUs (Intel Xeon).", "Our DFT code, r²SCAN single point with electric field gradients on a coarser k-mesh as a check (9 atoms, 1,617 k-points, spin-polarised): 90 s on 16 vCPUs (Intel Xeon).", "Our DFT code, r²SCAN single point (9 atoms, 864 k-points, spin-polarised): 85 s on 16 vCPUs (AMD EPYC).", "Together these used 1.9 vCPU-hours."]}}